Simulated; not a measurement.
{"formula": "Ba(OCN)I", "space_group": "Pnma", "property": "band gap", "method": {"name": "HSE06, without phonons or spin–orbit coupling, but for the values that name the coupling", "program": "dft"}, "notes": ["The change that spin–orbit coupling makes to the gap is from HSE06 made self-consistent with it.", "Coordinates of k are in the reciprocal axes of the conventional cell."], "values": {"band_gap_eV": 5.66, "gap_type": "direct", "valence_top_at": "Γ", "conduction_bottom_at": "Γ", "least_direct_gap_eV": 5.66, "band_gap_with_spin_orbit_eV": 5.34, "least_direct_gap_with_spin_orbit_eV": 5.34}, "structure": {"cell": {"a": 8.58, "b": 4.652, "c": 11.952}, "sites": [["Ba", "4c", 0.2375, 0.25, 0.1517], ["C", "4c", 0.1174, 0.25, 0.4489], ["O", "4c", 0.069, 0.25, 0.3538], ["N", "4c", 0.1627, 0.25, 0.5427], ["I", "4c", 0.0904, 0.25, 0.8567]], "relaxed_in": "r²SCAN", "starting_structure": "a calculated one from the Open Quantum Materials Database"}, "ground_state": {"method": "r²SCAN", "program": "dft", "energy_above_hull_meV_per_atom": 45, "band_gap_eV": 5.09, "band_gap_with_spin_orbit_eV": 4.8, "magnetic_order": "none"}, "notes_on_the_results": {"notes": ["The valence bands are as high at a point near k = (0, 0, 0.35), to within 0.01 eV."], "on_the_method": {"known_error": "In our tests on crystals other than halides to which it gave 4 to 6 eV, HSE06 missed 14 measured band gaps by 0.4 eV on average, nearly always too narrow, and 28 edges of absorption by as much, either way."}}, "run_times": {"this_property": ["HSE06 single point with band energies, 2 runs (20 atoms): 21 s (8 k-points, bands at 1 k-point) and 38 s (18 k-points, bands at 8 k-points) on 16 vCPUs (AMD EPYC).", "HSE06+SOC single point with band energies (20 atoms, 8 k-points, bands at 1 k-point): 72 s on 32 vCPUs (AMD EPYC).", "Together these used 54 vCPU-minutes."]}}